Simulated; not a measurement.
{"formula": "Tl3CuF6", "space_group": "R-3m", "property": "relaxed structure and formation energy", "method": {"name": "r²SCAN", "program": "our DFT code", "known_error": "On oxides and halides in our tests, it missed measured formation enthalpies by 0.07 eV per atom and volumes by 1% on average. Its competing phases and elements may have used any of our builds. Put on one zero, their energies agreed within 0.13 meV per atom in nine of ten, but about one magnetic run in fifty ended in another state."}, "notes": ["A learned potential took the relaxation's first steps, and DFT finished it. No distortion of lower symmetry was looked for, except any that an order of spins or orbitals brings, so the crystal may be unstable against one.", "The values with spin–orbit coupling rest on a further run, with no atom moved and the spins started along c. All the others leave it out. In our tests on six compounds, our DFT code and VASP differed by 0.01 eV per atom on average in the coupling's effect on the formation energy.", "The hull is built from a list of measured and predicted phases of these elements, in the same method. Most of those were relaxed by a learned potential and then loosely by DFT, which in a few left the potential's cell as it was.", "In our tests the cohesive energies of 22 transition metals missed by 0.4 eV per atom on average, and a compound carries its elements' errors in proportion.", "Without spin–orbit coupling, which lowers free atoms of Tl, Pb, Bi and Po, the cohesive energy is too high.", "A label such as Tl1 counts that element's sites, in the structure's order.", "The formation energy is relative to hcp Tl, fcc Cu and F₂ molecules.", "Its gap is called direct or indirect in the zone of the magnetic cell, which is twice as large as the crystal's primitive cell and folds its bands.", "r²SCAN can choose the wrong magnetic order, or give one to a crystal that really has none."], "caution": "Some of these results are doubtful; see the notes after them.", "structure": {"cell": {"a": 5.963, "c": 17.211}, "sites": [["Tl", "3a", 0, 0, 0], ["Tl", "6c", 0, 0, 0.2281], ["Cu", "3b", 0, 0, 0.5], ["F", "18h", 0.1539, 0.8461, 0.562]], "relaxed_in": "r²SCAN", "before_relaxation": {"source": "a calculated one from the Open Quantum Materials Database", "space_group": "Fm-3m", "cell": {"a": 8.52}, "sites": [["Tl", "4a", 0, 0, 0], ["Tl", "8c", 0.25, 0.25, 0.25], ["Cu", "4b", 0.5, 0.5, 0.5], ["F", "24e", 0.2642, 0, 0]]}}, "values": {"formation_energy_eV_per_atom": -1.893, "energy_above_hull_meV_per_atom": 56, "cohesive_energy_eV_per_atom": 3.44, "band_gap_eV": 0.85, "gap_is_direct": true, "least_direct_gap_eV": 0.85, "density_g_per_cm3": 7.43, "volume_Å3_per_atom": 17.66, "magnetic_order": "antiferromagnetic", "kind_of_order_is_decided_in_this_method": false, "net_moment_μB_per_formula_unit": 0.0, "formation_energy_with_spin_orbit_eV_per_atom": -1.836, "band_gap_with_spin_orbit_eV": 0.83, "dimensions_of_bonding": 3, "is_polar": false, "nearest_neighbours_Å": {"Cu–F": 1.91, "Tl–F": 2.58}, "neighbours": {"Tl1": "6 F at 2.58 Å [TlF₆ octahedron, angles 77 to 103°]", "Tl2": "9 F (3 at 2.82 and 6 at 2.98 Å)", "Cu": "6 F at 1.91 Å [CuF₆ octahedron]", "F": "1 Cu at 1.91 Å and 4 Tl (1 at 2.58, 1 at 2.82 and 2 at 2.98 Å)"}, "shortest_distances_of_other_pairs_Å": {"Tl–Cu": 3.6, "Tl–Tl": 3.89}, "lowest_mixture_of_other_formulas": [{"formula": "Tl3F5", "space_group": "Pnma", "share_of_atoms": 0.4, "formation_energy_eV_per_atom": -2.007, "structure_is_from": "Alexandria"}, {"formula": "Tl2CuF4", "space_group": "Cmce", "share_of_atoms": 0.35, "formation_energy_eV_per_atom": -1.911, "structure_is_from": "our own calculations"}, {"formula": "TlCuF3", "space_group": "I4/mcm", "share_of_atoms": 0.25, "formation_energy_eV_per_atom": -1.91, "structure_is_from": "our own calculations"}], "energy_above_that_mixture_meV_per_atom": 56}, "notes_on_the_results": {"notes": ["The crystal's relaxation began in space group Fm-3m with 10 atoms in the primitive cell, and didn't keep that symmetry.", "Through its 6 F, Tl1 shares faces with 2 Tl, edges with 6 Tl, and corners with 6 Cu. Through its 9 F, Tl2 shares faces with 4 Tl and 3 Cu, edges with 3 Tl, and corners with 6 Tl. Through its 6 F, Cu shares faces with 6 Tl, and corners with 6 Tl.", "Another structure of this formula, one from OQMD in space group Fm-3m, lies 8 meV per atom above the crystal.", "The magnetic order is undecided, since the states that were compared may fill their orbitals differently.", "Without a U, the gap in r²SCAN of a compound with moments on an open d shell can be several times too narrow."]}, "run_times": {"relaxation_and_ground_state": ["The learned potential PET-MAD, first guess at the structure, which DFT may not use (10 atoms): 9 s on 4 vCPUs (AMD EPYC).", "Our DFT code, r²SCAN single point, 16 runs: from 6 s (10 atoms, 6×6×6 k-mesh, light settings) to 18 s (20 atoms, 32 k-points, spin-polarised) on 4 vCPUs (Intel Xeon), summing to 3.2 min.", "Our DFT code, r²SCAN single point, 8 runs (spin-polarised): from 8 s (20 atoms, 108 k-points, light settings) to 40 s (40 atoms, 64 k-points, light settings) on 16 vCPUs (Intel Xeon), summing to 2.5 min.", "Our DFT code, r²SCAN relaxation, 16 runs (spin-polarised): from 6 s (20 atoms, 50 k-points, 2 steps) to 3.7 min (40 atoms, 72 k-points, 19 steps) on 16 vCPUs (Intel Xeon), summing to 10 min.", "Our DFT code, r²SCAN relaxation, 2 runs (10 atoms, 5×5×5 k-mesh, spin-polarised, 5 steps): 20 to 21 s each on 4 vCPUs (Intel Xeon).", "Our DFT code, r²SCAN single point with band energies, 3 runs (20 atoms, spin-polarised): from 8 s (49 k-points, bands at 8 k-points) to 29 s (196 k-points, bands at 49 k-points) on 16 vCPUs (Intel Xeon), summing to 48 s.", "Our DFT code, r²SCAN+SOC single point with band energies (20 atoms, 49 k-points, bands at 8 k-points): 25 s on 16 vCPUs (Intel Xeon).", "Together these used 4.0 vCPU-hours."]}}